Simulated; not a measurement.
{"formula": "CeCo4B", "space_group": "P6/mmm", "property": "electric field gradients and quadrupole couplings", "method": {"name": "r²SCAN", "program": "dft", "known_error": "In our tests on 74 crystals, none a known magnet or with a U, 83 quadrupole couplings lay typically 10% from the measured ones, but small ones can be far off, and in four salts with nearly degenerate d orbitals Fe's Mössbauer splittings were mostly 1.6 to 3 times too large."}, "notes": ["The gradients are for atoms at rest. Vzz is the tensor's principal value of largest size. A coupling is the size of eQVzz/h, for the isotope's tabulated quadrupole moment Q (Stone, IAEA, INDC(NDS)-0833, 2021). A site's number counts its element's sites in the structure's order.", "Spin–orbit coupling is left out, which can move the gradients at and beside Ce. In our tests it moved some heavy elements' by next to nothing, and Bi's in Bi₂Se₃ by over half.", "The gradients are those of the magnetic state, whose order, uneven filling of the orbitals or slight distortion can give a site a gradient or an asymmetry that the structure's symmetry forbids. Where it makes a site's atoms differ, the largest is given. An NQR line leaves out the hyperfine field of that order, which would split it.", "The remaining notes are on the crystal's structure and ground state.", "r²SCAN leaves the 4f electron of trivalent Ce at the Fermi level, which can make an insulator a metal. A partly filled 4f shell has several states in r²SCAN, and a calculation can end in one that is up to 0.1 eV per atom above the lowest. r²SCAN puts the magnetic metals Cr, Fe and Co too low in energy beside many of their compounds, so one that has been made can seem unstable, most of all where that element is among its competing phases.", "r²SCAN can give a metal moments that are too large, or that the real one lacks, and can choose the wrong order."], "caution": "Some of these results are doubtful; see the notes after them.", "values": {"sites": {"Ce1": {"Vzz_1e21_V_per_m2": null}, "Ce2": {"Vzz_1e21_V_per_m2": null}, "Co1": {"Vzz_1e21_V_per_m2": -2.47, "asymmetry": 0.0, "isotope": "59Co", "quadrupole_coupling_size_MHz": 25.1, "highest_NQR_line_MHz": 5.37}, "Co2": {"Vzz_1e21_V_per_m2": -2.81, "asymmetry": 0.38, "isotope": "59Co", "quadrupole_coupling_size_MHz": 28.5, "highest_NQR_line_MHz": 6.02}, "B": {"Vzz_1e21_V_per_m2": -0.38, "asymmetry": 0.0, "Vzz_axis": "along c", "isotope": "11B", "quadrupole_coupling_size_MHz": 0.372, "highest_NQR_line_MHz": 0.186}}}, "structure": {"cell": {"a": 5.045, "c": 6.731}, "sites": [["Ce", "1a", 0, 0, 0], ["Ce", "1b", 0, 0, 0.5], ["Co", "2c", "1/3", "2/3", 0], ["Co", "6i", 0.5, 0, 0.2895], ["B", "2d", "1/3", "2/3", 0.5]], "relaxed_in": "r²SCAN", "starting_structure": "a measured one from the Crystallography Open Database"}, "ground_state": {"method": "r²SCAN", "program": "dft", "energy_above_hull_meV_per_atom": 40, "magnetic_order": "ferrimagnetic"}, "notes_on_the_results": {"notes": ["In 10²¹ V/m², Vzz comes out as +20.1 (asymmetry 0.00) at Ce1 and +30.8 (asymmetry 0.00) at Ce2. That isn't given as a value, since the f shell may be partly filled, and this calculation can't be relied on for which of its orbitals are filled.", "By Löwdin's projections, B's p orbital along the axis of Vzz holds 1.00 electrons, and the two across it 0.89 each on average. These counts move charge from anions to cations, so they compare only between sites with like neighbours, and to about 0.03 electron. In our tests an imbalance of under 0.2 electron followed the gradient poorly.", "At Co1 and Co2, a coarser mesh of k-points may change the gradient by up to a quarter, or by 0.04 × 10²¹ V/m² where it is small."]}, "run_times": {"this_property": ["r²SCAN single point with electric field gradients, 2 runs (12 atoms, spin-polarised): 34 s (800 k-points) and 50 s (1,690 k-points) on 16 vCPUs (AMD EPYC).", "r²SCAN single point (12 atoms, 800 k-points, spin-polarised): 35 s on 16 vCPUs (AMD EPYC).", "Together these used 32 vCPU-minutes."]}}